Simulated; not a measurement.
{"formula": "Te4O9", "space_group": "R-3", "property": "point defect", "of": {"defect": "S on O's site", "site": ["O", "18f", 0.0328, 0.1795, 0.9004]}, "method": {"name": "HSE06 supercell at one k-point, with the atoms held where r²SCAN+rVV10 left them after a search in PBEsol, and corrected for its size", "program": "VASP 6.6.1, with our DFT code for the band gap and the permittivities, and pydefect 0.10.1 for the correction", "known_error": "This sort of defect wasn't checked systematically, but donors' levels deeper than 0.1 eV were 0.3 eV from measured ones on average, and anion vacancies' 0.5 eV."}, "notes": ["Charges from +4 to −2 were calculated, in a supercell of 104 atoms whose images lie 11.8 Å apart. There, at one mean-value k-point, away from Γ, VASP relaxed 25 defect structures with PBEsol, and then, with r²SCAN+rVV10, the best at each charge that the defect held. A relaxation stops, often at its first step in the second functional, once it is predicted to gain under 4 meV more in the first or 8 meV in the second, and that gain is counted. One that runs out of steps may have up to 50 meV left. The size correction (after Kumagai and Oba) uses a static permittivity of 7 to 22 by axis. Of three sites it is on the one that is lowest at a charge of 0, by 0.10 and 0.42 eV in PBEsol. Its other charges were started only there, and on another site its levels may differ.", "VASP then ran HSE06 on seven of the defect's structures and on the perfect cell, with the atoms held. Those are the states that were stable in r²SCAN or might become so, and the hybrid hasn't tested any other charge. The valence-band top is the perfect cell's highest level, moved by r²SCAN's step from its k-point to the true top, and the gap of 3.6 eV is HSE06's by our DFT code. These values leave out spin–orbit coupling, which hardly changes the ground state's gap.", "An electron that might trap itself beside it wasn't sought. Only the nearest neighbours are listed, so longer bonds may be left out.", "The remaining notes are on the crystal's structure and ground state.", "The gap in r²SCAN+rVV10 is typically 20 to 30% too narrow, by our tests."], "caution": "Some of these results are doubtful; see the notes after them.", "structure": {"cell": {"a": 9.327, "c": 14.463}, "sites": [["Te", "6c", 0, 0, 0.1817], ["Te", "18f", 0.0214, 0.2847, 0.5808], ["O", "18f", 0.0187, 0.1736, 0.2593], ["O", "18f", 0.0303, 0.7713, 0.5461], ["O", "18f", 0.0328, 0.1795, 0.9004]], "relaxed_in": "r²SCAN+rVV10", "starting_structure": "a measured one from the Crystallography Open Database"}, "values": {"host_band_gap_eV": 3.57, "stable_charges": null, "transition_levels": [{"charges": "+4/+2", "above_valence_band_eV": 1.41, "below_conduction_band_eV": 2.17}, {"charges": "+2/0", "above_valence_band_eV": 1.41, "below_conduction_band_eV": 2.16}, {"charges": "0/-2", "above_valence_band_eV": null, "below_conduction_band_eV": null}]}, "ground_state": {"method": "r²SCAN+rVV10", "program": "our DFT code", "energy_above_hull_meV_per_atom": 0, "magnetic_order": "none"}, "notes_on_the_results": {"notes": ["The study in r²SCAN has these doubts. At a charge of −2, but for the move of the conduction-band bottom to HSE06's, electrons are bound hardly more deeply than in the perfect crystal, if at all, and may lie on the host. So that charge isn't counted. Whether a charge more negative than 0 is stable isn't known, since that turns on an energy that this method can't give. The hybrid ran only on its structures, so a level beside a charge of −2 isn't settled here either.", "As the Fermi level rises through the gap, the defect's charge seems to go from +4 to +2, then 0, then −2. (+4/+2) lies 1.41 eV above the valence-band top and 2.17 eV below the conduction-band bottom. It takes more than one electron at once (negative U), and there the charge +3 lies 0.22 eV higher. (+2/0) lies 1.41 eV above the valence-band top and 2.16 eV below the conduction-band bottom. It takes more than one electron at once (negative U), and there the charge +1 lies 0.42 eV higher. (0/−2) isn't settled, and came out 3.16 eV above the valence-band top and 0.41 eV below the conduction-band bottom. It takes more than one electron at once (negative U), and there the charge −1 lies 0.13 eV higher.", "Counting from the valence-band top, the study from r²SCAN+rVV10's energies, in the same gap, has (+4/0) at 1.31 eV; (0/−2) at 3.11 eV. Not all of that study's levels are settled.", "At a charge of 0, it has 2 Te at 2.37 Å and 2 O at 2.81 Å, where O had 2 Te at 1.92 to 1.95 Å and 2 O at 2.67 to 2.73 Å, and lies 0.5 Å off the site. At a charge of −2, it has 2 Te at 2.38 Å and 1 O at 2.68 Å, where O had 2 Te at 1.92 to 1.95 Å and 1 O at 2.73 Å, and lies 0.4 Å off the site. At a charge of +2, it has 3 O at 1.47 to 1.63 Å, where O had 2 Te at 1.92 to 1.95 Å, and lies 1.7 Å off the site, and one O atom has moved 1.5 Å towards the defect's site. At a charge of +4, it has 3 O at 1.46 to 1.61 Å, where O had 2 Te at 1.92 to 1.95 Å, and lies 1.9 Å off the site, and one O atom has moved 1.1 Å off its site.", "At a charge of +4, HSE06 leaves a force of 1.0 eV/Å, net of any in the perfect cell, on an atom, so that state might gain up to some tenths of an eV by relaxing.", "At a charge of 0 at least one starting structure didn't settle, or rearranged the whole cell, and is left out.", "HSE06 often makes so wide a gap too narrow, by a few tenths of an eV or, in the widest, by over 2 eV, so levels may lie further from one edge or both than is given, and one just inside the true gap may be missed."]}, "run_times": {"this_property": ["Our DFT code, r²SCAN single point (26 atoms, 32 k-points): 16 s on 4 vCPUs (Intel Xeon).", "Our DFT code, r²SCAN single point (26 atoms, 5×5×5 k-mesh): 8 s on 16 vCPUs (Intel Xeon).", "Our DFT code, r²SCAN single point with band energies, 3 runs (26 atoms, 32 k-points): from 12 s (bands at 15 k-points) to 16 s (bands at 48 k-points) on 16 vCPUs (AMD EPYC), summing to 43 s.", "Our DFT code, r²SCAN single point with band energies (26 atoms, 50 k-points, bands at 4 k-points): 10 s on 4 vCPUs (AMD EPYC).", "Our DFT code, HSE06 single point with band energies (26 atoms, 32 k-points, bands at 1 k-point): 55 s on 16 vCPUs (AMD EPYC).", "Our DFT code, r²SCAN DFPT Γ-point phonons, permittivity and Born charges with their ground state (26 atoms, 50 k-points, 72-point k-mesh for the field's response in a reduced basis): 12 min on 16 vCPUs (AMD EPYC).", "pydefect, finite-size charge corrections, 33 runs: 2 to 4 s each on 4 vCPUs (Intel Xeon), summing to 75 s.", "Its runs, timed or not, include those on the perfect crystal, and the semilocal search for the defect's structures."]}}